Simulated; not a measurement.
{"formula": "YNi4In8", "space_group": "I4/mmm", "property": "electric field gradients and quadrupole couplings", "method": {"name": "r²SCAN", "program": "our DFT code", "known_error": "In our tests on 74 crystals, 83 quadrupole couplings of various elements lay typically 10% from the measured ones, and within 25% four times in five, though small ones can be far off."}, "notes": ["The gradients are for atoms at rest. Vzz is the tensor's principal value of largest size. A coupling is the size of eQVzz/h, for the isotope's tabulated quadrupole moment Q (Stone, IAEA, INDC(NDS)-0833, 2021). A site's number counts its element's sites in the structure's order.", "Spin–orbit coupling is left out, which can move the gradients at and beside In. In our tests it moved some heavy elements' by next to nothing, and Bi's in Bi₂Se₃ by over half.", "The gradient at Ni is less sure than the known error says. In our repeats of gradients over 0.3 × 10²¹ V/m² that passed our other checks, our DFT code's and VASP's sizes differed by over a quarter at 17 of 48 sites of Ni and 12 of 44 of Ir, against 4% of all others."], "caution": "Some of these results are doubtful; see the notes after them.", "structure": {"cell": {"a": 9.275, "c": 5.597}, "sites": [["Y", "2a", 0, 0, 0], ["Ni", "8f", 0.25, 0.25, 0.25], ["In", "8i", 0.3328, 0, 0], ["In", "8j", 0.2781, 0.5, 0]], "relaxed_in": "r²SCAN", "starting_structure": "a guess, made by putting other elements into a known structure and scaling its cell"}, "values": {"sites": {"Y": {"Vzz_1e21_V_per_m2": 3.46, "asymmetry": 0.0}, "Ni": {"Vzz_1e21_V_per_m2": -2.1, "asymmetry": 0.02, "isotope": "61Ni", "quadrupole_coupling_size_MHz": 8.23, "highest_NQR_line_MHz": 4.12}, "In1": {"Vzz_1e21_V_per_m2": 8.08, "asymmetry": 0.69, "Vzz_axis": "along c", "isotope": "115In", "quadrupole_coupling_size_MHz": 151, "highest_NQR_line_MHz": 24.2}, "In2": {"Vzz_1e21_V_per_m2": 10.6, "asymmetry": 0.52, "Vzz_axis": "at right angles to c", "isotope": "115In", "quadrupole_coupling_size_MHz": 197, "highest_NQR_line_MHz": 32.2}}}, "ground_state": {"method": "r²SCAN", "program": "our DFT code", "energy_above_hull_meV_per_atom": 106, "magnetic_order": "none"}, "notes_on_the_results": {"notes": ["By Löwdin's projections, In1's p orbital along the axis of Vzz holds 0.64 electrons, and the two across it 0.79 each on average; In2's p orbital along the axis of Vzz holds 0.67 electrons, and the two across it 0.83 each on average. These counts move charge from anions to cations, so they compare only between sites with like neighbours, and to about 0.03 electron. In our tests an imbalance of under 0.2 electron followed the gradient poorly.", "At Y and Ni, a coarser mesh of k-points may change the gradient by up to a quarter, or by 0.04 × 10²¹ V/m² where it is small."]}, "run_times": {"this_property": ["Our DFT code, r²SCAN single point with electric field gradients (13 atoms, 768 k-points): 21 s on 16 vCPUs (Intel Xeon).", "Our DFT code, r²SCAN single point with electric field gradients (13 atoms, 360 k-points): 35 s on 4 vCPUs (Intel Xeon).", "Our DFT code, r²SCAN single point (13 atoms, 360 k-points): 49 s on 4 vCPUs (Intel Xeon).", "Together these used 11 vCPU-minutes."]}}